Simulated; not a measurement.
{"formula": "EuFeP2O7", "space_group": "P-1", "property": "magnetic ground state among collinear orders", "method": {"name": "r²SCAN+U (U = 2.5 eV on Fe)", "program": "dft", "known_error": "On oxides and halides with a U in our tests, it told rightly whether a magnet has a net moment or is an antiferromagnet in 158 of 184, missed measured ordered moments by 0.3 μB on average, and gave an order to 10 of 11 that really have none. Its competing phases and elements may have used any of our builds. Put on one zero, their energies agreed within 0.13 meV per atom in nine of ten, but about one magnetic run in fifty ended in another state."}, "notes": ["The moments are spins alone, and a site's is that within a sphere whose radius is about 0.4 of its atom's shortest bond.", "A label such as O5 counts that element's sites, in the structure's order.", "r²SCAN can make the volume of a compound of divalent Eu 5% too small.", "r²SCAN puts europium's filled 4f states too high, so the real gap may be much wider than r²SCAN's."], "caution": "Some of these results are doubtful; see the notes after them.", "structure": {"cell": {"a": 6.735, "b": 6.719, "c": 6.541, "alpha": 66.01, "beta": 89.4, "gamma": 83.34}, "sites": [["Eu", "2i", 0.1364, 0.2341, 0.2825], ["Fe", "2i", 0.3438, 0.4036, 0.72], ["P", "2i", 0.1337, 0.7286, 0.244], ["P", "2i", 0.3631, 0.8613, 0.8365], ["O", "2i", 0.0275, 0.3744, 0.8297], ["O", "2i", 0.0536, 0.8635, 0.3677], ["O", "2i", 0.2258, 0.8983, 0.0274], ["O", "2i", 0.2609, 0.7076, 0.7679], ["O", "2i", 0.3052, 0.5462, 0.3726], ["O", "2i", 0.3725, 0.0908, 0.6597], ["O", "2i", 0.4331, 0.2478, 0.0457]], "relaxed_in": "r²SCAN+U (U = 2.5 eV on Fe)", "starting_structure": "a guess, made by putting other elements into another crystal's structure, and relaxing or resizing it with learned potentials"}, "values": {"magnetic_order": "ferrimagnetic", "kind_of_order_is_decided_in_this_method": false, "net_moment_μB_per_formula_unit": 3.0, "magnetisation_T": 0.26, "site_moments_μB": {"Eu": 6.72, "Fe": -3.41, "O5": -0.04, "O7": -0.04}, "list_of_orders": [{"order": "the ground state's order (spins opposed in none of the Fe–Fe pairs at 3.36 Å, none at 5.31 Å, none at 6.28 Å and all of the Eu–Fe pairs at 3.78 Å)", "energy_meV_per_magnetic_atom": -11.3}, {"order": "spins opposed in none of the Fe–Fe pairs at 3.36 Å, all at 5.31 Å, all at 6.28 Å and all of the Eu–Fe pairs at 3.78 Å", "energy_meV_per_magnetic_atom": -10.6}, {"order": "spins opposed in none of the Fe–Fe pairs at 3.36 Å, half at 5.31 Å, none at 6.28 Å and all of the Eu–Fe pairs at 3.78 Å", "energy_meV_per_magnetic_atom": -10.5}, {"order": "spins opposed in all of the Fe–Fe pairs at 3.36 Å, half at 5.31 Å, none at 6.28 Å and all of the Eu–Fe pairs at 3.78 Å", "energy_meV_per_magnetic_atom": -9.2}, {"order": "parallel spins", "energy_meV_per_magnetic_atom": 0}]}, "ground_state": {"method": "r²SCAN+U", "program": "dft", "energy_above_hull_meV_per_atom": 15}, "notes_on_the_results": {"notes": ["By their coarse meshes of k-points, the list's energies can be several meV off.", "The lowest calculated mixture of competing phases rests on the fitted energy of Fe, with which that metal's compounds are usually off by 0.1 eV for each of its atoms, and seldom by over 0.3. Alloys and other metal-rich compounds of Fe are left out in r²SCAN+U, and one of them might lower the mixture.", "Going by its formulas, the lowest mixture of competing phases holds more trivalent Eu than the crystal does. r²SCAN binds that ion too weakly, and so puts the crystal too low against that mixture.", "The magnetic order is undecided, since the lowest states are too close to rank with confidence. One of them has opposed spins and no net moment, and the values are for another. Spins are parallel out to 3.44 Å, and opposed in all of the Eu–Fe pairs at 3.69 Å and in all at 3.81 Å.", "This is the lowest state found from 34 collinear starts. The list's distances and energies, per Eu or Fe atom, are from rougher runs with fewer k-points, on the structure relaxed from parallel spins. With the two compared states relaxed and with the full k-points, this state lies 17.3 meV per Eu or Fe atom below parallel spins. The list leaves out further states, from −10.3 up.", "The electrons with a U may settle in several states, and this is the lowest that a search found in this cell."]}}